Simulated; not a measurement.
{"formula": "CeY3S6", "space_group": "P2_1/m", "property": "refractive index and optical absorption", "method": {"name": "r²SCAN by independent particles, moved to HSE06's gap, without excitons, local fields, phonons or spin–orbit coupling", "program": "dft", "known_error": "We have no test on magnets, and in our tests on 54 other crystals with direct gaps over 1.2 eV, it missed the refractive index measured below the gap by 3% on average."}, "notes": ["Spin–orbit coupling, which is left out, splits a partly filled f shell, and may change the gap and this spectrum markedly.", "The onsets share the error of HSE06's gap. We have no test on such magnets, and in our tests on 44 magnetic insulators of 3d metals HSE06 missed the measured gap by 0.7 eV on average.", "The remaining notes are on the crystal's structure and ground state.", "r²SCAN leaves the 4f electron of trivalent Ce at the Fermi level, which can make an insulator a metal. A partly filled 4f shell has several states in r²SCAN, and a calculation can end in one that is up to 0.1 eV per atom above the lowest.", "Beside the open 4f shell of trivalent Ce, Eu or Yb, the gap in r²SCAN usually opens at the 4f levels, and was 4 to 8 times too narrow in our tests on five oxides.", "r²SCAN can choose the wrong magnetic order, or give one to a crystal that really has none."], "caution": "Some of these results are doubtful; see the notes after them.", "values": {"refractive_index_at_long_wavelengths": 2.37, "electronic_permittivity": 5.62, "refractive_index_at_589_nm": 2.47, "refractive_index_at_589_nm_by_polarisation": {"at 42° from a": 2.46, "at 48° from a": 2.47, "at 45° from b": 2.49}, "birefringence_at_long_wavelengths": 0.027, "birefringence_at_589_nm": 0.026, "abbe_number": null, "onset_of_direct_absorption_at_1_per_μm_eV": 3.21, "onset_above_band_gap_eV": 1.33, "onset_of_direct_absorption_at_10_per_μm_eV": 4.07, "direct_absorption_at_589_nm_per_μm": 0.93, "efficiency_of_an_ideal_solar_cell_0.5_μm_thick_by_direct_absorption_percent": 12.6}, "structure": {"cell": {"a": 11.098, "b": 4.008, "c": 11.361, "beta": 108.73}, "sites": [["Ce", "2e", 0.0487, 0.25, 0.1936], ["Y", "2e", 0.1611, 0.25, 0.5865], ["Y", "2e", 0.4408, 0.25, 0.3328], ["Y", "2e", 0.6797, 0.25, 0.0017], ["S", "2e", 0.1177, 0.25, 0.9627], ["S", "2e", 0.395, 0.25, 0.5589], ["S", "2e", 0.4775, 0.25, 0.1114], ["S", "2e", 0.7347, 0.25, 0.7721], ["S", "2e", 0.8046, 0.25, 0.2511], ["S", "2e", 0.9178, 0.25, 0.5935]], "relaxed_in": "r²SCAN", "starting_structure": "a calculated one from the Materials Project"}, "ground_state": {"method": "r²SCAN", "program": "dft", "energy_above_hull_meV_per_atom": 0, "magnetic_order": "antiferromagnetic", "kind_of_order_is_decided_in_this_method": false}, "notes_on_the_results": {"notes": ["Every transition is moved up by 1.31 eV, which makes the least direct gap 1.88 eV, as in HSE06. That is also its band gap.", "The transition across r²SCAN's least direct gap is weak: its Kane energy 2|p|²/m is 0.02 eV, as a mean over polarisations. That is summed over the 2 transitions within about 0.03 eV of the lowest. The first transition at that point whose mean Kane energy is 1 eV or more lies 2.40 eV higher.", "Direct absorption that is under 1 per μm, but can still matter in a thick piece, begins at the least direct gap of 1.88 eV.", "Some polarisation reaches 1 per μm at 1.90 eV, and at 3.32 eV all of them do, a spread of 1.42 eV. The first polarisation lies at 40° from c and the last at 26° from b, 42° apart. In between, the strongest absorption falls back to 0.53 per μm, at 2.37 eV.", "Up to 9 eV, the mean ε₂, smoothed, has a peak of 9.2 at 7.9 eV.", "Light of 589 nm lies above the direct gap, so the index there is the real part of a complex one, which we haven't tested and which can change fast with the wavelength. The mean index rises by 0.0305 from 656 to 486 nm, for an Abbe number of 48.3, which doesn't count, since the crystal absorbs at or near those wavelengths.", "Sunlight (AM1.5G) offers 17.4 mA/cm² above the band gap of 1.88 eV, of which a film 500 nm thick on a mirror, with no reflection at its front, absorbs 8.8. With only the radiative loss of a perfect absorber with that gap, a film's efficiency would be 12.6%. That is as uncertain as the absorption near the edge.", "The shift exceeds the gap that it corrects, so the strength of the absorption near the edge is uncertain. Where that absorption is strong, the index is uncertain too, even at long wavelengths. In a magnet one shift for all transitions is crude, and those within an ion's own shell, which colour many such crystals, are missing. r²SCAN misplaces the f levels of Ce, so the transitions from or to them are unreliable.", "The remaining notes are on the crystal's structure and ground state.", "The magnetic order is undecided, since the lowest states are too close to rank with confidence.", "The gap depends on the order: in r²SCAN and on the same k-points, another state, with a net moment of 1.0 μB per formula unit, has a gap that is 0.09 eV narrower."]}, "run_times": {"this_property": ["HSE06 single point with band energies (40 atoms, 9 k-points, bands at 7 k-points, spin-polarised): 47 min on 32 vCPUs (AMD EPYC).", "r²SCAN single point with independent-particle optics, with its SCF unconverged, 4 runs (40 atoms, 48 k-points, spin-polarised): from 7.3 min (1 k-point for the optics, 166 empty bands) to 18 min (283 empty bands) on 16 vCPUs (AMD EPYC), summing to 51 min.", "r²SCAN single point with independent-particle optics, 2 runs (40 atoms, 48 k-points, spin-polarised): 29 min (1 k-point for the optics, 166 empty bands) and 2.9 h (283 empty bands) on 32 vCPUs (AMD EPYC).", "Together these used 148 vCPU-hours."]}}